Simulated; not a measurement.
{"formula": "AgMgGaSe3", "space_group": "Cm", "property": "orbital make-up of the electronic states", "method": {"name": "r²SCAN+rVV10, with Löwdin's projections of the states", "program": "our DFT code", "known_error": "In our tests on 61 crystals, our DFT code and VASP agreed within 0.05 eV on a centre and 1 point on a share nine times in ten, but another choice of orbitals often changes a share by 10 to 60% of itself, and typically moves a centre by 0.1 eV, or by 0.3 for an early metal's d and 0.7 for a metal's p."}, "notes": ["Our DFT code projects the states on free atoms' orbitals, made orthogonal by Löwdin's method, and our own script averages over energy, so counts and shares are approximate.", "A shell's centre is the mean energy of the middle 80% of its filled states, over all its element's atoms, and its marks are the means around their 10% and 90% points. Its count includes its share of the bonds, so a formally empty shell has one too.", "Energies are from the valence-band top, and states are counted down to −12 eV, or −17 for Ga 4s, Ga 4p and Se 4p. A shell may have gaps between its marks, so its centre is a mean and needn't be a level. Weight in a distant band can pull a mark far out, and the centre too.", "The shares of the highest filled and the lowest empty state are means over any states that are degenerate with them. Those within 0.3 eV can differ, since a flatter band nearby can outweigh that state.", "These states are calculated without spin–orbit coupling, which would split Se 4p.", "The remaining notes are on the crystal's structure and ground state.", "r²SCAN+rVV10 puts Cu's and Ag's filled d levels too high, so such a compound's gap is typically 0.6 to 1.1 eV too narrow, and can close."], "caution": "Some of these results are doubtful; see the notes after them.", "structure": {"cell": {"a": 13.703, "b": 4.054, "c": 6.005, "beta": 115.62}, "sites": [["Ag", "2a", 0, 0, 0], ["Mg", "2a", 0.3277, 0, 0.3174], ["Ga", "2a", 0.6592, 0, 0.6696], ["Se", "2a", 0.1669, 0, 0.4378], ["Se", "2a", 0.4983, 0, 0.7187], ["Se", "2a", 0.8185, 0, 0.0542]], "relaxed_in": "r²SCAN+rVV10", "starting_structure": "a calculated one, made by putting other elements into a structure from the Materials Project or the Crystallography Open Database and relaxing it with the learned potential PET-OMat"}, "values": {"filled_shells": {"Ag 4d": {"electrons_per_atom": 9.9, "centre_eV": -3.36, "lower_mark_eV": -4.4, "upper_mark_eV": -1.5}, "Ga 4s": {"electrons_per_atom": 1.0, "centre_eV": -7.88, "lower_mark_eV": -13.9, "upper_mark_eV": -5.3}, "Ga 4p": {"electrons_per_atom": 1.7, "centre_eV": null, "lower_mark_eV": null, "upper_mark_eV": -2.4}, "Se 4p": {"electrons_per_atom": 4.9, "centre_eV": -3.03, "lower_mark_eV": -5.3, "upper_mark_eV": -1.1}}, "shares_within_0.3_eV_of_the_valence_band_top_percent": {"Se 4p": 75, "Ag 4d": 21, "Ga 4p": 1, "the rest": 3}, "shares_within_0.3_eV_of_the_conduction_band_bottom_percent": {"Ga 4s": 25, "Se 4p": 18, "Ga 4p": 8, "Ag 4d": 1, "the rest": 48}, "shares_of_the_highest_filled_state_percent": {"Se 4p": 78, "Ag 4d": 20, "the rest": 2}, "shares_of_the_lowest_empty_state_percent": {"Ga 4s": 26, "Se 4p": 10, "Ga 4p": 7, "Ag 4d": 1, "the rest": 56}}, "ground_state": {"method": "r²SCAN+rVV10", "program": "our DFT code", "energy_above_hull_meV_per_atom": 37, "magnetic_order": "none"}, "notes_on_the_results": {"notes": ["Part of Ga 4p lies far down, among the s bands, which pull its lower mark down to −13.3 eV, and can pull its centre too, which comes out at −6.30 eV, so neither is given as a value.", "The rest of the states lies in shells that aren't named, such as most elements' outer s, or in no orbital, as between the atoms. At the conduction-band bottom it is so large that the named shells are a poor description. Most metals' empty p shells aren't projected on, so their neighbours' counts and shares take in part of that weight."]}, "run_times": {"this_property": ["Our DFT code, r²SCAN+rVV10 single point with density of states (6 atoms, 384 k-points, 2,250-point k-mesh for the density of states): 54 s on 16 vCPUs (Intel Xeon)."]}}